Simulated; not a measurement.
{"material": "amorphous Ge₅₀Se₂₅Te₂₅", "nominal_atomic_percent": {"Ge": 50.0, "Se": 25.0, "Te": 25.0}, "how_its_cells_were_made": "A learned potential (a NEP) cooled 6 melts of about 100 atoms (starting temperature 1200 K) at 0.7 K/ps, under 0.3 GPa, and another, PET-MAD, annealed them. VASP, in r²SCAN+rVV10 without spin, then relaxed each glass's atoms and volume at 0 K. The melts were cooled under a load, which was chosen to bring six trial glasses near their measured densities. So fast a quench leaves more disorder than a real glass has, and the composition may really crystallise or unmix.", "cell": "Number 6 of 6. One cell's values scatter about the glass's.", "atoms_in_the_cell": {"Ge": 50, "Se": 25, "Te": 25}, "structure": {"method": "A learned potential's quench, last relaxed in r²SCAN+rVV10 by our DFT code.", "cubic_cell_side_angstrom": 14.148, "positions_angstrom": {"Ge": [[6.24, 1.17, 4.39], [4.68, 5.46, 6.84], [10.29, 2.81, 12.06], [13.31, 5.97, 5.53], [12.26, 9.28, 4.02], [9.37, 13.23, 13.95], [8.36, 6.57, 12.06], [13.64, 13.36, 5.82], [1.23, 2.01, 8.34], [11.34, 10.85, 2.4], [10.04, 2.38, 1.88], [13.03, 13.79, 2.13], [5.76, 12.74, 12.21], [6.33, 7.32, 13.38], [12.96, 2.28, 8.33], [2.56, 12.15, 10.75], [7.4, 0.23, 13.0], [8.26, 12.94, 2.06], [12.57, 4.27, 13.44], [5.08, 9.84, 2.22], [11.54, 12.71, 4.14], [7.71, 4.06, 7.56], [0.06, 3.58, 5.01], [4.62, 10.97, 13.7], [5.13, 4.21, 4.68], [1.34, 13.71, 7.71], [6.17, 0.13, 2.09], [4.76, 4.61, 10.41], [13.83, 3.06, 1.1], [12.25, 9.32, 8.7], [9.06, 10.08, 11.94], [1.43, 11.28, 2.9], [2.44, 6.9, 3.73], [3.29, 1.42, 13.76], [5.02, 9.65, 4.82], [13.35, 6.97, 10.97], [6.49, 7.56, 9.03], [10.33, 11.36, 5.94], [10.74, 6.69, 10.94], [7.89, 11.66, 5.67], [9.69, 9.29, 1.26], [9.29, 13.72, 10.02], [3.26, 7.57, 12.0], [0.19, 5.96, 8.89], [10.64, 5.67, 0.94], [12.22, 4.63, 8.37], [3.59, 12.62, 7.42], [6.99, 13.87, 6.3], [6.24, 7.65, 1.76], [13.73, 2.46, 11.95]], "Se": [[10.85, 0.96, 14.12], [0.51, 12.86, 9.81], [10.18, 8.18, 9.15], [13.8, 7.85, 7.38], [7.84, 10.22, 0.02], [7.82, 10.99, 3.34], [6.72, 1.84, 0.5], [10.53, 9.0, 5.63], [2.27, 11.1, 12.83], [10.32, 4.49, 9.85], [7.17, 5.4, 10.22], [3.52, 8.02, 5.72], [4.05, 2.05, 4.62], [1.8, 3.75, 6.8], [8.07, 1.59, 11.15], [6.72, 9.83, 6.58], [12.58, 1.58, 6.1], [12.35, 2.41, 2.84], [11.14, 5.25, 6.34], [6.96, 6.42, 6.76], [5.44, 13.99, 8.07], [4.58, 5.65, 12.95], [5.34, 3.36, 8.03], [10.73, 11.85, 12.61], [5.33, 9.03, 11.99]], "Te": [[1.03, 14.02, 3.72], [9.54, 0.36, 3.76], [12.07, 0.97, 10.46], [0.36, 6.08, 13.12], [9.11, 0.65, 7.53], [1.64, 3.73, 2.6], [3.94, 0.27, 11.23], [13.52, 9.55, 10.96], [11.18, 8.0, 13.73], [4.61, 5.58, 2.47], [8.72, 7.28, 2.69], [7.34, 11.74, 10.35], [12.92, 6.97, 3.09], [8.57, 4.55, 13.7], [3.93, 12.1, 4.91], [3.71, 6.89, 9.23], [0.26, 10.33, 5.12], [7.65, 3.43, 4.62], [1.76, 3.17, 10.65], [11.46, 11.81, 8.25], [2.68, 8.68, 1.73], [13.53, 11.18, 1.01], [3.67, 10.57, 9.02], [0.53, 0.76, 13.84], [3.85, 13.43, 1.24]]}}, "density": {"method": "The volume that VASP's r²SCAN+rVV10 gave after the learned potential's quench.", "known_error": "It was about 4% under the measured density in 32 chalcogenide glasses and films.", "g_per_cm3": 5.16}, "thermal_conductivity": {"method": "Calculated by the harmonic theory of Allen and Feldman, in r²SCAN+rVV10 without spin, by our plane-wave PAW DFT code. That relaxed the cell's atoms again at its volume, to 0.003 eV/Å, and found its force constants by perturbation theory, at 300 eV and Γ. They were interpolated to 4×4×4 wavevectors. The long-ranged forces of the Born charges are left out in this cell, where the filled and empty levels at that k-point, which may be a defect's, lie within 0.5 eV, and the levels there are smeared by 0.05 eV. A mode's diffusivity sums its couplings to the others by the heat flux, and we gave that sum's delta function a Gaussian's standard deviation of 0.37 meV, which is four spacings of the lower half of the modes. The modes have Bose–Einstein statistics, and the structure is frozen at every temperature. Anharmonicity, the long free paths of sound waves, any electrons' heat and a film's interfaces are left out.", "known_error": "It usually reads low, and it failed its check on changes. For about 35 chalcogenide glasses and films at room temperature, it gave a median of about 0.75 of the measured value, and 0.6 to 1.15 for eight in ten. Most bulk selenides read about 0.7, as did Ge₂Sb₂Te₅, the best-measured film, while one laboratory's films and two Te-rich glasses mostly read high. It followed the changes among bulk Ge–Ga–Se glasses, but among like tellurides it did worse than assuming none. Other temperatures are unchecked, and many such glasses soften or crystallise below 600 K.", "at_300_k_w_per_m_k": 0.165, "along_x_y_and_z_at_300_k_w_per_m_k": [0.145, 0.168, 0.183], "by_temperature_w_per_m_k": {"100 K": 0.15, "150 K": 0.159, "200 K": 0.162, "250 K": 0.164, "300 K": 0.165, "400 K": 0.166, "500 K": 0.167, "600 K": 0.167}}, "run_times": ["r²SCAN+rVV10 relaxation, perturbation theory and Allen–Feldman sums in our DFT code (100 atoms): 824 s on 16 vCPUs (AMD EPYC)."]}